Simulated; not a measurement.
{"material": "amorphous SiO₂/largely crystalline HfO₂ with an oxide layer of 75% Ba and 25% Tb", "family": "dipole layers between amorphous silica and largely crystalline hafnia", "design": {"dopant": "Tb", "codopant": "Ba", "share": 75}, "added_cations_1e14_per_cm2": {"Ba": 5.44, "Tb": 1.81}, "method": "Learned potentials made this structure. NEP89 quenched the two films, and PET-MAD relaxed them, and then, with every mass set to 25 u, melted the middle of the stack at 5000 K, held it at 3200 K for 4.5 ps, cooled it to 1400 K in 9 ps and then to 100 K, and relaxed it. r²SCAN in our DFT code at 500 eV (PAW, Γ point, dipole correction) then relaxed it for up to 12 steps, towards 0.12 eV/Å. Atoms tagged 0 stayed where the potentials put them, and those tagged 2 moved as one body. The undoped stacks' and crystalline oxides' values were calculated beforehand in our DFT code, with the same PAW files. A threshold shift is the vacuum step of a blank, which is the same stack with a layer of HfO₂, less this stack's. The learned potential is poor for open 4f shells, so it melted Y in place of Tb, and only the DFT relaxation tells the two apart. There Tb is trivalent, with its 4f electrons held in the core, so their levels are left out of the gap.", "check_against_measurements": "This method missed its check: for six elements, differences between mean shifts were 0.32 V off, where 0.25 was allowed and predicting no change gives 0.44. That supports a large change's direction, and not its size. The other quantities are unchecked. No measured shift was compared for Ba. No measured shift was compared for Tb.", "limits": "There is no silicon channel, gate metal or fixed charge, and the layer was put at the interface by hand. The potentials have no explicit long-range electrostatics. PET-MAD's energies favour large dipoles more than r²SCAN's do, so it probably exaggerates differences between layers. The slab's free faces can set its gap. The melt's height is fixed by an assumed volume for each oxide, which the added thickness mostly repeats.", "note": "This is one small glass. Its step scatters from glass to glass by 0.6 to 1.2 V, depending on the layer, so only the mean of many is a prediction. A state's shares are as our DFT code divides it among the atoms, and another division would give other shares.", "caution": "Some of these results are doubtful; see the notes after them.", "zero_of_the_shifts": "The blank only adds HfO₂ to HfO₂, which should shift nothing, yet its vacuum step lies 0.26 ± 0.05 V from that of the stack with no layer, for an unknown cause. So the zero of these shifts is unsure by about that much, and those from the blank were mostly more negative than the measured ones.", "threshold_shift_of_all_cells_V": {"mean": -1.059, "standard_error": 0.084, "cells": 127, "mean_from_the_stack_with_no_layer": -0.798}, "r2SCAN": {"vacuum_step_hafnia_less_silica_eV": -0.825, "slab_gap_eV": 4.088, "highest_filled_state_shares": {"O": 0.95, "Si": 0.01, "Hf": 0.01, "Tb": 0.0, "Ba": 0.02}, "lowest_empty_state_shares": {"O": 0.4, "Si": 0.0, "Hf": 0.59, "Tb": 0.0, "Ba": 0.0}, "threshold_shift_V": -0.564, "largest_force_left_eV_per_angstrom": 0.052, "dopants": {"Ba": {"effective_coordination_number": 5.63, "oxygen_bond_angstrom": 2.676, "share_of_its_oxygens_on_Si": 0.76, "share_of_its_oxygens_on_Hf": 0.4}, "Tb": {"effective_coordination_number": 5.23, "oxygen_bond_angstrom": 2.271, "share_of_its_oxygens_on_Si": 0.73, "share_of_its_oxygens_on_Hf": 0.27}}, "Si_O_Si_bridges": 37, "oxygens_on_one_Si": 21, "O_O_bonds": 0}, "structure_from_the_learned_potentials": {"cell_angstrom": [10.5, 10.5, 30.0], "elements": "O O O Si O O Si Si O O O O O O Si O O Si Si O O O Si O O Si Si Si Si O O O Si Si O O O O O O O O O Si O Si O O O O O O Si Si Si O Si O Si O Si O O Si O Si Si O O O O O O O Hf O O O Hf O O O Hf O O O O Hf Hf Hf O Hf Hf Hf O Hf Hf O Hf O Hf Hf O O O Hf Hf O O O O O Hf O O O Hf O O O Hf Hf O Hf O Hf Hf O O O O O O O O O Hf O O O O O O O Tb O O Ba Ba O Tb O O Ba Ba O Ba O O O Ba", "tags": "00101011101100111000011000001111010101111000110011001100011111110000110021212221121112122211212111211121221221111212221222212111111222112222121211111111111111111", "positions_angstrom": [[1.993, 1.491, 9.094], [4.124, 2.274, 7.697], [4.371, 7.274, 16.494], [9.264, 4.665, 6.173], [8.113, 0.782, 10.53], [5.684, 2.677, 5.666], [4.819, 10.265, 9.734], [0.421, 0.708, 12.501], [0.799, 1.001, 14.023], [8.797, 4.752, 7.728], [5.271, 1.378, 9.95], [0.618, 5.848, 10.054], [2.145, 7.383, 8.157], [10.11, 0.345, 8.85], [5.255, 3.033, 10.255], [1.724, 0.041, 11.796], [3.729, 3.513, 9.858], [0.971, 0.713, 8.087], [4.201, 2.12, 6.091], [4.209, 0.537, 5.729], [8.827, 8.846, 6.183], [10.45, 1.947, 11.589], [8.69, 10.327, 9.426], [0.707, 1.694, 6.804], [6.186, 9.282, 6.162], [2.077, 8.446, 6.925], [9.853, 7.606, 6.492], [4.667, 9.713, 6.55], [6.458, 0.216, 15.81], [3.046, 8.396, 12.368], [6.382, 4.056, 9.522], [5.455, 2.961, 11.843], [0.854, 7.152, 9.122], [9.239, 3.049, 11.483], [7.365, 2.613, 7.796], [5.832, 0.516, 14.311], [4.688, 10.034, 8.139], [3.33, 9.742, 10.083], [1.528, 5.878, 12.687], [1.125, 8.314, 10.328], [5.651, 5.029, 16.997], [10.065, 7.369, 8.119], [2.804, 2.816, 5.518], [7.881, 3.848, 8.714], [6.205, 9.226, 16.42], [2.539, 10.249, 17.318], [1.689, 9.894, 7.529], [1.978, 3.761, 7.795], [8.065, 2.596, 12.47], [5.765, 9.59, 10.851], [3.549, 8.567, 6.249], [7.71, 10.076, 8.186], [4.486, 5.702, 16.039], [0.356, 5.728, 11.679], [2.926, 2.761, 8.664], [8.186, 3.61, 5.5], [1.425, 3.113, 6.41], [7.862, 8.365, 12.7], [8.608, 7.043, 13.457], [9.512, 7.422, 14.713], [9.156, 8.687, 11.715], [8.888, 8.852, 10.166], [9.873, 9.901, 12.483], [2.304, 9.142, 11.155], [9.304, 6.249, 5.756], [7.235, 2.443, 6.174], [7.643, 9.903, 6.575], [7.726, 0.898, 5.884], [8.868, 3.401, 9.915], [9.885, 4.48, 11.973], [0.268, 4.088, 5.839], [0.856, 7.983, 5.941], [8.235, 4.864, 24.448], [8.84, 8.444, 20.765], [1.69, 3.112, 24.072], [9.321, 3.149, 18.888], [8.232, 1.365, 24.443], [0.219, 10.113, 22.686], [9.605, 8.362, 22.973], [4.102, 1.272, 20.673], [1.594, 1.259, 20.59], [0.217, 3.114, 22.684], [5.328, 8.279, 18.048], [6.786, 2.986, 18.683], [6.815, 7.131, 18.786], [2.942, 10.12, 22.488], [4.115, 8.461, 20.885], [1.691, 10.113, 24.074], [1.691, 6.611, 24.067], [6.942, 6.612, 24.075], [4.134, 4.758, 20.841], [2.794, 3.041, 20.343], [4.357, 8.364, 22.97], [2.671, 9.942, 20.359], [2.985, 8.365, 24.44], [7.962, 10.244, 20.314], [8.184, 6.602, 20.256], [4.238, 6.564, 18.935], [6.938, 3.112, 24.072], [1.353, 10.344, 18.458], [7.97, 3.175, 20.419], [0.122, 4.802, 18.956], [0.542, 1.364, 24.5], [2.162, 9.184, 16.174], [2.985, 4.862, 24.438], [9.605, 1.363, 22.972], [0.112, 1.365, 19.114], [5.794, 8.366, 24.5], [5.467, 3.112, 22.682], [8.162, 3.642, 16.052], [9.362, 1.38, 20.849], [9.468, 6.422, 18.774], [5.48, 1.351, 19.07], [2.944, 6.614, 22.484], [10.327, 1.772, 17.005], [5.47, 6.614, 22.686], [4.352, 1.362, 22.972], [0.544, 4.865, 24.498], [2.842, 1.168, 16.605], [8.193, 10.113, 22.489], [6.94, 10.113, 24.072], [9.603, 4.863, 22.973], [8.235, 8.363, 24.446], [5.332, 4.802, 19.027], [0.544, 8.36, 24.499], [2.916, 6.734, 20.429], [8.25, 2.154, 17.175], [6.855, 4.932, 20.353], [1.707, 5.085, 20.143], [9.37, 4.844, 20.844], [6.038, 1.283, 17.008], [8.192, 6.613, 22.49], [0.22, 6.612, 22.678], [5.793, 4.863, 24.497], [6.796, 1.462, 20.63], [1.436, 2.989, 18.766], [4.356, 4.862, 22.968], [5.791, 1.362, 24.499], [2.938, 3.108, 22.485], [2.984, 1.364, 24.448], [4.195, 3.088, 18.858], [8.189, 3.116, 22.488], [1.651, 8.244, 20.239], [5.471, 10.114, 22.679], [1.678, 3.099, 16.594], [7.566, 5.892, 13.595], [3.14, 4.767, 16.198], [6.402, 3.613, 14.249], [1.686, 6.656, 15.066], [6.253, 9.883, 19.237], [6.616, 0.938, 11.985], [9.716, 7.083, 12.059], [4.822, 5.728, 14.454], [5.232, 7.02, 12.308], [3.25, 10.476, 14.131], [3.779, 9.842, 18.39], [8.169, 6.05, 16.563], [8.019, 0.69, 15.689], [8.858, 0.318, 18.61], [0.447, 4.91, 17.011], [10.092, 9.898, 15.811]]}, "structure_after_r2SCAN": {"cell_angstrom": [10.5, 10.5, 30.0], "elements": "O O O Si O O Si Si O O O O O O Si O O Si Si O O O Si O O Si Si Si Si O O O Si Si O O O O O O O O O Si O Si O O O O O O Si Si Si O Si O Si O Si O O Si O Si Si O O O O O O O Hf O O O Hf O O O Hf O O O O Hf Hf Hf O Hf Hf Hf O Hf Hf O Hf O Hf Hf O O O Hf Hf O O O O O Hf O O O Hf O O O Hf Hf O Hf O Hf Hf O O O O O O O O O Hf O O O O O O O Tb O O Ba Ba O Tb O O Ba Ba O Ba O O O Ba", "tags": "00101011101100111000011000001111010101111000110011001100011111110000110021212221121112122211212111211121221221111212221222212111111222112222121211111111111111111", "positions_angstrom": [[1.993, 1.491, 9.094], [4.124, 2.274, 7.697], [4.261, 7.512, 16.287], [9.264, 4.665, 6.173], [8.117, 0.827, 10.505], [5.684, 2.677, 5.666], [4.811, 10.289, 9.728], [0.377, 0.822, 12.434], [0.765, 1.154, 13.94], [8.797, 4.752, 7.728], [5.242, 1.397, 9.918], [0.596, 5.859, 10.046], [2.145, 7.383, 8.157], [10.11, 0.345, 8.85], [5.242, 3.052, 10.219], [1.647, 0.145, 11.675], [3.715, 3.535, 9.843], [0.971, 0.713, 8.087], [4.201, 2.12, 6.091], [4.209, 0.537, 5.729], [8.827, 8.846, 6.183], [10.428, 2.074, 11.536], [8.685, 10.361, 9.415], [0.707, 1.694, 6.804], [6.186, 9.282, 6.162], [2.077, 8.446, 6.925], [9.853, 7.606, 6.492], [4.667, 9.713, 6.55], [6.425, 0.336, 15.634], [2.909, 8.518, 12.425], [6.37, 4.061, 9.488], [5.426, 2.969, 11.802], [0.854, 7.152, 9.122], [9.197, 3.144, 11.496], [7.365, 2.613, 7.796], [5.778, 0.59, 14.147], [4.688, 10.034, 8.139], [3.335, 9.74, 10.096], [1.512, 5.887, 12.642], [1.114, 8.336, 10.304], [5.533, 5.25, 16.784], [10.065, 7.369, 8.119], [2.804, 2.816, 5.518], [7.881, 3.848, 8.714], [6.202, 9.352, 16.248], [2.498, 10.573, 17.092], [1.689, 9.894, 7.529], [1.978, 3.761, 7.795], [8.031, 2.665, 12.469], [5.774, 9.62, 10.828], [3.549, 8.567, 6.249], [7.71, 10.076, 8.186], [4.373, 5.939, 15.839], [0.31, 5.784, 11.669], [2.926, 2.761, 8.664], [8.186, 3.61, 5.5], [1.425, 3.113, 6.41], [7.835, 8.488, 12.62], [8.553, 7.169, 13.387], [9.444, 7.592, 14.635], [9.155, 8.781, 11.676], [8.907, 8.885, 10.124], [9.846, 10.007, 12.445], [2.242, 9.212, 11.141], [9.304, 6.249, 5.756], [7.235, 2.443, 6.174], [7.643, 9.903, 6.575], [7.726, 0.898, 5.884], [8.856, 3.459, 9.921], [9.785, 4.593, 11.99], [0.268, 4.088, 5.839], [0.856, 7.983, 5.941], [8.074, 5.11, 24.191], [8.728, 8.677, 20.529], [1.53, 3.357, 23.815], [9.199, 3.378, 18.632], [8.072, 1.61, 24.187], [0.058, 10.358, 22.43], [9.444, 8.607, 22.716], [3.97, 1.504, 20.437], [1.461, 1.52, 20.356], [0.056, 3.359, 22.428], [5.214, 8.498, 17.87], [6.667, 3.194, 18.43], [6.687, 7.347, 18.587], [2.781, 10.365, 22.232], [3.986, 8.708, 20.614], [1.53, 10.358, 23.817], [1.53, 6.856, 23.811], [6.781, 6.857, 23.819], [3.997, 5.002, 20.59], [2.667, 3.293, 20.081], [4.196, 8.61, 22.713], [2.551, 10.208, 20.113], [2.824, 8.61, 24.183], [7.86, 10.475, 20.062], [8.06, 6.833, 20.028], [4.107, 6.795, 18.699], [6.777, 3.357, 23.816], [1.289, 10.626, 18.204], [7.841, 3.398, 20.164], [-0.004, 5.029, 18.716], [0.382, 1.608, 24.243], [2.156, 9.48, 15.966], [2.825, 5.107, 24.182], [9.444, 1.608, 22.716], [0.007, 1.621, 18.873], [5.633, 8.611, 24.244], [5.306, 3.356, 22.425], [8.059, 3.827, 15.821], [9.233, 1.631, 20.592], [9.352, 6.662, 18.564], [5.355, 1.559, 18.837], [2.783, 6.859, 22.227], [10.214, 1.994, 16.771], [5.309, 6.859, 22.429], [4.192, 1.607, 22.716], [0.383, 5.11, 24.241], [2.785, 1.487, 16.381], [8.032, 10.358, 22.232], [6.78, 10.358, 23.816], [9.442, 5.108, 22.716], [8.075, 8.608, 24.189], [5.204, 5.03, 18.806], [0.384, 8.605, 24.242], [2.766, 6.99, 20.171], [8.135, 2.352, 16.944], [6.734, 5.151, 20.108], [1.581, 5.328, 19.897], [9.239, 5.066, 20.593], [5.965, 1.438, 16.78], [8.031, 6.858, 22.233], [0.059, 6.857, 22.422], [5.632, 5.108, 24.24], [6.671, 1.683, 20.38], [1.318, 3.242, 18.499], [4.195, 5.108, 22.711], [5.63, 1.607, 24.242], [2.778, 3.353, 22.228], [2.823, 1.609, 24.191], [4.087, 3.311, 18.632], [8.028, 3.361, 22.232], [1.532, 8.51, 19.934], [5.311, 10.359, 22.423], [1.491, 3.355, 16.263], [7.499, 6.032, 13.506], [3.016, 5.028, 15.994], [6.234, 3.798, 14.129], [1.661, 6.991, 14.885], [6.162, 10.094, 19.016], [6.612, 0.994, 11.989], [9.708, 7.179, 12.032], [4.736, 5.936, 14.266], [5.205, 7.253, 12.203], [3.216, 10.742, 13.962], [3.731, 10.174, 18.164], [8.05, 6.246, 16.39], [7.966, 0.843, 15.483], [8.796, 0.5, 18.367], [0.299, 5.169, 16.781], [10.032, 10.05, 15.779]]}, "notes_on_the_results": {"known_limit": "Where our DFT code holds a lanthanide's 4f shell in the core, it uses pslibrary's PAW files with an added f projector. That projector was set by agreement with VASP, so a repeat in VASP isn't wholly independent. "}, "run_times": ["melt and quench of 2 cells with the learned potential PET-MAD, 64 runs (161 atoms): 2,252 to 5,806 s each on 4 vCPUs (AMD EPYC, Intel Xeon).", "r²SCAN relaxation in our DFT code, 127 runs (161 atoms): 147 to 1,047 s each on 16 vCPUs (AMD EPYC, Intel Xeon).", "HSE06 single point in our DFT code, 4 runs (161 atoms): 501 to 868 s each on 16 vCPUs (AMD EPYC, Intel Xeon)."]}